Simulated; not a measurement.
{"formula": "KAuThSe3", "space_group": "Cmcm", "property": "relaxed structure and formation energy", "method": {"name": "r²SCAN+rVV10", "program": "our DFT code"}, "notes": ["A learned potential took the relaxation's first steps, and DFT finished it. No distortion of lower symmetry was looked for, except any that an order of spins or orbitals brings, so the crystal may be unstable against one.", "The values with spin–orbit coupling rest on a further run, with no atom moved. All the others leave it out. In our tests on ThN and ThTe, the coupling raised the formation energy by 0.01 eV per atom in our DFT code, but by 0.06 and 0.03 in VASP.", "The hull is built from a list of measured and predicted phases of these elements, in the same method. Most of those were relaxed by a learned potential and then loosely by DFT, which in a few left the potential's cell as it was.", "In our tests the cohesive energies of 22 transition metals missed by 0.4 eV per atom on average, and a compound carries its elements' errors in proportion.", "In our tests the cohesive energies of Th to Cm missed by up to 1 eV per atom.", "A label such as Se1 counts that element's sites, in the structure's order.", "The formation energy is relative to bcc K, fcc Au, fcc Th and trigonal Se.", "Our list of phases has no other structure of this formula, so none was compared.", "Thorium has no stable isotope, so this crystal is radioactive.", "The gap in r²SCAN+rVV10 is typically 20 to 30% too narrow, by our tests."], "values": {"formation_energy_eV_per_atom": -1.455, "energy_above_hull_meV_per_atom": 7, "cohesive_energy_eV_per_atom": 4.65, "band_gap_eV": 1.92, "gap_is_direct": true, "least_direct_gap_eV": 1.92, "density_g_per_cm3": 7.03, "volume_Å3_per_atom": 27.74, "magnetic_order": "none", "formation_energy_with_spin_orbit_eV_per_atom": -1.452, "band_gap_with_spin_orbit_eV": 1.86, "least_direct_gap_with_spin_orbit_eV": 1.86, "dimensions_of_bonding": 3, "is_polar": false, "nearest_neighbours_Å": {"Au–Se": 2.59, "Th–Se": 2.94, "K–Se": 3.29}, "neighbours": {"K": "8 Se (2 at 3.29, 4 at 3.45 and 2 at 3.67 Å)", "Au": "4 Se (2 at 2.59 and 2 at 2.69 Å) and 4 Th at 3.49 Å [AuSe₄ tetrahedron, angles 104 to 114°]", "Th": "6 Se at 2.94 Å and 4 Au at 3.49 Å [ThSe₆ octahedron, angles 86 to 94°]", "Se1": "2 Au at 2.69 Å, 2 Th at 2.94 Å and 2 K at 3.29 Å", "Se2": "1 Au at 2.59 Å, 2 Th at 2.94 Å and 3 K (2 at 3.45 and 1 at 3.67 Å)"}, "shortest_distances_of_other_pairs_Å": {"K–Au": 3.7}, "lowest_mixture_of_other_formulas": [{"formula": "KTh2Se6", "space_group": "Immm", "share_of_atoms": 0.5, "formation_energy_eV_per_atom": -1.691, "structure_is_from": "the Materials Project"}, {"formula": "K2ThSe3", "space_group": "C2/m", "share_of_atoms": 0.333, "formation_energy_eV_per_atom": -1.852, "structure_is_from": "Alexandria"}, {"formula": "Au", "share_of_atoms": 0.167}], "energy_above_that_mixture_meV_per_atom": 7}, "structure": {"cell": {"a": 4.243, "b": 14.418, "c": 10.884}, "sites": [["K", "4c", 0, 0.2488, 0.25], ["Au", "4c", 0, 0.5382, 0.25], ["Th", "4a", 0, 0, 0], ["Se", "4c", 0, 0.9236, 0.25], ["Se", "8f", 0, 0.3643, 0.5506]], "relaxed_in": "r²SCAN+rVV10", "before_relaxation": {"source": "a calculated one from the Open Quantum Materials Database", "space_group": "Cmcm", "cell": {"a": 4.288, "b": 14.874, "c": 10.975}, "sites": [["K", "4c", 0, 0.2474, 0.25], ["Au", "4c", 0, 0.5357, 0.25], ["Th", "4a", 0, 0, 0], ["Se", "4c", 0, 0.9243, 0.25], ["Se", "8f", 0, 0.3684, 0.5499]]}}, "notes_on_the_results": {"notes": ["Through its 4 Se, Au shares edges with 4 Th, and corners with 2 Au (Au–Se–Au 104°). Through its 6 Se, Th shares edges with 4 Au and 2 Th, and corners with 2 Th (Th–Se–Th 136°). That count leaves out K.", "The relaxed crystal is itself among the listed phases, one from OQMD.", "No moments survive from a start with parallel spins.", "The band gap is direct, at Γ."], "on_the_method": {"known_error": "On compounds with a large volume per atom in our tests, it missed measured formation enthalpies by 0.06 eV per atom and volumes by 1.7% on average. Its competing phases and elements may have used any of our builds. Put on one zero, their energies agreed within 0.13 meV per atom in nine of ten, but about one magnetic run in fifty ended in another state."}}, "run_times": {"relaxation_and_ground_state": ["The learned potential PET-MAD, first guess at the structure, which DFT may not use (12 atoms): 16 s on 4 vCPUs (AMD EPYC).", "Our DFT code, r²SCAN+rVV10 single point, 3 runs (12 atoms): from 18 s (24 k-points) to 38 s (48 k-points, spin-polarised) on 4 vCPUs (Intel Xeon), summing to 83 s.", "Our DFT code, r²SCAN+rVV10 relaxation (12 atoms, 48 k-points, 6 steps): 13 s on 16 vCPUs (Intel Xeon).", "Our DFT code, r²SCAN+rVV10 single point with band energies (12 atoms, 48 k-points, bands at 52 k-points): 6 s on 16 vCPUs (AMD EPYC).", "Our DFT code, r²SCAN+rVV10 single point with band energies (12 atoms, 48 k-points, bands at 9 k-points): 20 s on 4 vCPUs (Intel Xeon).", "Our DFT code, r²SCAN+rVV10+SOC single point with band energies (12 atoms, 24 k-points, bands at 8 k-points): 15 s on 16 vCPUs (Intel Xeon).", "Together these used 17 vCPU-minutes."]}}